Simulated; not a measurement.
{"formula": "Mg5TeSe4", "space_group": "P3m1", "property": "band gap under pressure", "method": {"name": "r²SCAN+rVV10, from cells of slightly less and more volume with the shape and atoms relaxed, at 0 K", "program": "dft", "known_error": "In our tests of r²SCAN on nine mostly stiff crystals without moments, the gap's dE/d ln V was on average 1.0 eV from the measured one and its dE/dP 7 meV per GPa, though a soft crystal's error per GPa can be many times that."}, "notes": ["The slopes leave out spin–orbit coupling, which can change them.", "The remaining notes are on the crystal's structure and ground state.", "The gap in r²SCAN+rVV10 is typically 20 to 30% too narrow, by our tests.", "With spin–orbit coupling a gap in r²SCAN+rVV10 is usually too narrow, so it needn't be nearer the real one than the gap without."], "values": {"gap_slope_with_pressure_meV_per_GPa": 41.9, "gap_slope_with_log_volume_eV": -1.99, "least_direct_gap_slope_with_log_volume_eV": -1.99, "hydrostatic_bulk_modulus_GPa": 47.5}, "structure": {"cell": {"a": 4.278, "c": 34.591}, "sites": [["Mg", "1a", 0, 0, 0], ["Mg", "1a", 0, 0, 0.1933], ["Mg", "1a", 0, 0, 0.3869], ["Mg", "1a", 0, 0, 0.5804], ["Mg", "1a", 0, 0, 0.7903], ["Mg", "1b", "1/3", "2/3", 0.0966], ["Mg", "1b", "1/3", "2/3", 0.2901], ["Mg", "1b", "1/3", "2/3", 0.4836], ["Mg", "1b", "1/3", "2/3", 0.6771], ["Mg", "1b", "1/3", "2/3", 0.8869], ["Te", "1a", 0, 0, 0.7096], ["Te", "1a", 0, 0, 0.9193], ["Se", "1a", 0, 0, 0.119], ["Se", "1a", 0, 0, 0.3125], ["Se", "1a", 0, 0, 0.506], ["Se", "1b", "1/3", "2/3", 0.0222], ["Se", "1b", "1/3", "2/3", 0.2157], ["Se", "1b", "1/3", "2/3", 0.4093], ["Se", "1b", "1/3", "2/3", 0.6028], ["Se", "1b", "1/3", "2/3", 0.8125]], "relaxed_in": "r²SCAN+rVV10", "starting_structure": "a calculated one from the Alexandria database"}, "ground_state": {"method": "r²SCAN+rVV10", "program": "dft", "energy_above_hull_meV_per_atom": 31, "band_gap_eV": 2.11, "band_gap_with_spin_orbit_eV": 1.85, "magnetic_order": "none"}, "notes_on_the_results": {"notes": ["With 2% less and more volume (steps of 0.02 in ln V), and the shape and atoms relaxed, the pressure changes by +0.99 and −0.91 GPa, which is a bulk modulus of 47.5 GPa. Each 1% of volume changes a by 0.33% and c by 0.34%.", "The r²SCAN+rVV10 gap changes by +39 meV when squeezed and by −41 meV when stretched, so dE/d ln V is −1.99 eV and dE/dP is 41.9 meV per GPa.", "The gap stays direct, so the least direct gap has nearly the same slope."]}, "run_times": {"this_property": ["r²SCAN+rVV10 relaxation in a fixed cell, 5 runs (20 atoms, 144 k-points): from 24 s (2 steps) to 77 s (5 steps) on 16 vCPUs (AMD EPYC), summing to 3.7 min.", "r²SCAN+rVV10 single point with band energies, 3 runs (20 atoms, 27 k-points, bands at 20 k-points): 14 to 16 s each on 16 vCPUs (AMD EPYC), summing to 45 s.", "Together these used 71 vCPU-minutes."]}}